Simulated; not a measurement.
{"fragment": "SiBr2N(CH3)2", "formula": "SiC2H6NBr2", "face": "ZrSi₂(021)", "about": "Part of a network of reactions for the thermal atomic layer deposition of ZrSi2 on itself. The slab was cut from the crystal at rev-vdW-DF2's lattice (a = 3.698, b = 14.789, c = 3.674 Å), and is 8.9 Å thick, with its lowest 56% of atoms held and Si outermost. In rev-vdW-DF2 it had the lowest surface energy, by only 2.8%, of 36 endings of 9 low-index faces that aren't polar, each in its smallest cell, at chemical potentials midway between those of the film's equilibria with its two neighbouring solids. In rev-vdW-DF2's tests of this slab with Cl, CO and an adatom, a finer k-mesh than the energies' moved an energy of adsorption by up to 0.02 eV (1.3%), a wider cell (where the site was the same) by 0.03 eV (2.3%), and more held layers by 0.10 eV (7.1%), where the percentages are of those energies' mean size. By rev-vdW-DF2's static energies this ending would take up more Si even at the film's Si-poor limit, so a lone fragment here binds to a face that would probably be partly covered.", "method": "Plane-wave PAW DFT. rev-vdW-DF2 made the structures and vibrations, from starts that learned potentials proposed, and r²SCAN+rVV10, optB88-vdW and RPBE are single points on those structures. optB88-vdW is close kin to rev-vdW-DF2, so their agreement shows little, and RPBE has no dispersion, so it binds large fragments too weakly. A star marks what is adsorbed. Each fragment is alone in its cell on a clean face, where a film that grows is crowded and rough. Energies are electronic, with no zero-point energy unless they say so. The slab is Zr18Si36, with its lowest 30 atoms held, in a cell of 0.92 nm² by 27.5 Å, with a dipole correction. Its k-mesh is 2×2 shifted for structures and 3×3 for energies, which are extrapolated from a Gaussian smearing of 0.2 eV. Each energy had a search for lower electronic states. rev-vdW-DF2's also tested for a magnet, and the other methods have spin only where it found one. Free molecules and solids were relaxed in rev-vdW-DF2 too, in cells and meshes of their own, and each method has one cutoff for them and the slab. Atoms count as bonded within 1.22 times the sum of their covalent radii plus 0.1 Å, and hollows of different stacking aren't told apart. Wavenumbers are with the slab held still, so by the reduced mass the stretch of a bond to one of its atoms is too low, by up to about half where that atom is much the lighter.", "search": "The learned potential PET-MAD relaxed 112 starts, which were made by docking it at random sites. It then tried 96 changes to the lowest. Another learned potential relaxed 144 more starts. DFT relaxed 5 of the proposed structures.", "known_errors": ["Against 9 binding energies of H, O and small molecules on Ru, Rh and Ir, derived from measurements, the mean absolute error was 0.33 eV (29% of the mean size) in rev-vdW-DF2, 0.49 (43%) in r²SCAN+rVV10, 0.33 (29%) in optB88-vdW and 0.29 (25%) in RPBE. In rev-vdW-DF2, all of them were too strong. RPBE's error is mostly that of NH₃ and two alkanes, which it binds too weakly or not at all. In rev-vdW-DF2, 7 differences between them of over 0.2 eV (0.61 on average) were 25% off, and 100% had the right sign. So rev-vdW-DF2 missed our pass mark (0.2 eV and 25%, with differences under 50% off and 85% right in sign). Trends between faces are barely tested. No measured case had a halogen, a precursor or a large ligand, or was on Mo or a compound.", "A random 75 early fragments were searched again, about three times as hard and from another seed. In rev-vdW-DF2 that found a state over 0.1 eV lower (3% of a mean formation energy) in 6 of them, by at most 0.8 eV. The larger ones among them had had about 50 to 65 starts on PET-MAD, where later ones have 112."], "first_starts_that_became_something_else_on_PET-MAD": {"SiBrN(CH3)2* + Br*": 24, "SiN(CH3)2* + 2 Br*": 1}, "formation_energy_eV": {"reaction": "2 CH4(g) + NH3(g) + SiH4(g) + 2 HBr(g) → SiBr2N(CH3)2* + 5.5 H2(g)", "rev-vdW-DF2": -1.52, "r²SCAN+rVV10": -1.45, "optB88-vdW": -1.68, "RPBE": 0.43, "range": "2.11 eV, 166% of their mean size (0.23 eV without RPBE)", "signs": "differ, but only by RPBE's"}, "in_rev-vdW-DF2": {"bonded": "Si to 1 Si; Br to 1 Zr", "bonds_to_the_slab_Å": {"Si10–Si(s)": [2.32], "Br11–Zr(s)": [3.12]}, "own_bonds_Å": {"C1–N5": 1.46, "N5–C6": 1.46, "N5–Si10": 1.71, "Si10–Br11": 2.3, "Si10–Br12": 2.28}, "bader_charge_e": -0.3, "bader_charges_e": {"C1": 0.34, "N5": -1.47, "C6": 0.33, "Si10": 1.75, "Br11": -0.66, "Br12": -0.65}, "work_function_eV": {"clean": 4.95, "with_it": 4.39}, "d_band_centre_of_the_bonded_atoms_when_clean_eV": 1.31, "largest_move_of_a_slab_atom_Å": 0.24, "wavenumbers_cm-1": "28 31 44 58 67 79 99 110 134 137 202 213 261 271 372 394 422 667 975 1053 1076 1121 1143 1271 1397 1417 1423 1431 1439 1463 2889 2896 2935 2942 3021 3036", "poses_and_their_eV_above_it_on_the_structures_mesh": [["Si to 1 Si; Br to 1 Zr", 0.0], ["N to 1 Si; Si to 1 Si and 1 Zr; Br to 1 Zr", 0.04], ["Si to 1 Si; Br to 1 Zr", 0.05], ["N to 1 Zr; Si to 1 Si and 1 Zr; Br to 1 Zr", 0.14]], "structure_Å": "C1 0.00 0.00 3.08; H2 -0.71 0.78 2.77; H3 -0.04 -0.10 4.18; H4 -0.32 -0.96 2.63; N5 1.36 0.33 2.66; C6 2.32 -0.72 3.02; H7 2.32 -0.87 4.11; H8 2.05 -1.67 2.53; H9 3.34 -0.44 2.70; Si10 1.81 1.68 1.72; Br11 0.22 3.30 2.08; Br12 3.81 2.45 2.51; Si(s) 2.05 1.69 -0.60; Zr(s) -0.24 3.30 -1.01"}, "run_times": ["a search for a fragment's poses with the learned potential PET-MAD (66 atoms): 569 s on 16 vCPUs (Intel Xeon).", "relaxations with a learned potential, and not DFT (66 atoms): 23 s on one shared H100.", "rev-vdW-DF2 relaxation of a slab, 6 runs (54 to 66 atoms): 18 to 454 s each on 16 vCPUs (AMD EPYC, Intel Xeon).", "rev-vdW-DF2 single point on a slab, with a search for lower electronic states, 4 runs (54 to 66 atoms): 10 to 330 s each on 16 vCPUs (AMD EPYC, Intel Xeon).", "r²SCAN+rVV10 single point on a slab, with a search for lower electronic states, 2 runs (54 to 66 atoms): 85 to 227 s each on 16 vCPUs (AMD EPYC, Intel Xeon).", "optB88-vdW single point on a slab, with a search for lower electronic states, 2 runs (54 to 66 atoms): 40 to 75 s each on 16 vCPUs (Intel Xeon).", "RPBE single point on a slab, with a search for lower electronic states, 2 runs (54 to 66 atoms): 42 to 47 s each on 16 vCPUs (Intel Xeon).", "rev-vdW-DF2 force constants of an adsorbate by finite differences in the DFT code, 2 runs (66 atoms): 387 to 446 s each on 16 vCPUs (AMD EPYC)."]}